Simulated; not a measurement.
{"formula": "Na2CuCrF7", "space_group": "Pnma", "property": "surface energy and band edges", "of": {"face": "(0 0 1)", "terminations": ["2 F, with NaCr at 0.38 Å beneath it as cut", "2 F, with NaCr at 0.38 Å beneath it as cut"]}, "method": {"name": "r²SCAN+U (U = 1 eV on Cr) on a slab", "program": "dft", "known_error": "Magnets with a gap are untested, and on ten faces of other crystals ionisation energies were on average 0.8 eV too low in r²SCAN and 0.4 eV off in HSE06, and up to 1.7 and 1.1 too low. No slab in those tests had a U."}, "notes": ["The slab was started in the crystal's magnetic order, and no other was tried at the face.", "The band edges are the crystal's own, and leave out the face's states in the gap, which either side may hold.", "The moments are sizes, for each element's outermost atoms, however deep those lie. Each is within a sphere whose radius is about 0.4 of its atom's shortest bond, so a change in that bond at the face changes the value by that alone.", "The cut isn't flat, but goes round some atoms.", "The cut breaks 11.0 Na–F (2.22 to 3.07 Å), 5.5 Cu–F (2.19 Å) and 2.8 Cr–F (1.94 Å) bonds per nm², for the two new faces together.", "The slab's two sides end in the same planes, but their atoms may lie differently, so its energy and stress are their means, and any pair of numbers has one for each.", "With a U, the d or f electrons at a face may have several states, and no other was sought.", "The slab is bare and stoichiometric. A learned potential (PET-OMat) chose its cut and starting positions, from which r²SCAN+U relaxed it, with its middle held. A reconstruction may have been missed.", "The remaining notes are on the crystal's structure and ground state.", "r²SCAN+U can choose the wrong magnetic order, or give one to a crystal that really has none."], "caution": "Some of these results are doubtful; see the notes after them.", "structure": {"cell": {"a": 10.31, "b": 7.033, "c": 7.535}, "sites": [["Na", "4a", 0, 0, 0], ["Na", "4c", 0.2509, 0.25, 0.2814], ["Cu", "4b", 0, 0, 0.5], ["Cr", "4c", 0.2391, 0.25, 0.7874], ["F", "4c", 0.0035, 0.25, 0.4058], ["F", "4c", 0.1552, 0.25, 0.0167], ["F", "4c", 0.3278, 0.25, 0.5608], ["F", "8d", 0.1223, 0.0494, 0.7333], ["F", "8d", 0.1469, 0.5453, 0.3506]], "relaxed_in": "r²SCAN+U (U = 1 eV on Cr)", "starting_structure": "a calculated one from the Materials Project", "slab": {"atoms": 264, "thickness_A": 22.6, "surface_cell": {"a": 10.31, "b": 14.07, "gamma": 90.0}}}, "values": {"mean_surface_energy_J_per_m2": 0.57, "ionisation_energy_eV": [5.63, 5.84], "electron_affinity_eV": [4.46, 4.67], "empty_surface_states_below_conduction_bottom_eV": 0.63, "mean_tensile_surface_stress_averaged_over_directions_N_per_m": 0.2, "outer_atoms_move_out_from_slab_middle_A": [{"F": -0.05}, {"F": -0.05}], "moment_within_spheres_of_topmost_atoms_μB": [{"Cr": 2.29, "Cu": 0.76}, {"Cr": 2.3, "Cu": 0.76}], "their_moment_within_spheres_in_the_crystal_μB": [{"Cr": 2.39, "Cu": 0.77}, {"Cr": 2.4, "Cu": 0.77}]}, "ground_state": {"method": "r²SCAN+U", "program": "dft", "energy_above_hull_meV_per_atom": 8, "magnetic_order": "antiferromagnetic"}, "notes_on_the_results": {"notes": ["A calculation of the band edges in HSE06 failed.", "Another cut of this face, which the learned potential puts about as low or lower, wasn't calculated to the end or failed a check.", "The remaining notes are on the crystal's structure and ground state.", "In its magnetic order, a distortion shifts atoms by up to 0.02 Å, which is averaged out in the structure that is given.", "The crystal has moments on Cu, which has no U, and in our tests on such compounds the gap in r²SCAN+U was typically a third of HSE06's."]}, "run_times": {"this_property": ["The learned potential PET-OMat, first guess at the structure, which DFT may not use (88 atoms): 21 s on 4 vCPUs (AMD EPYC).", "The learned potential PET-OMat, screening and relaxations of candidate slabs, 7 runs: from 12 s (at most 96 atoms) to 16 min (at most 200 atoms, 5 faces) on 16 vCPUs (AMD EPYC), summing to 48 min.", "r²SCAN+U relaxation in a fixed cell, 7 runs (spin-polarised, cell with vacuum): from 3.1 min (88 atoms, 4 k-points, 10 steps) to 36 min (176 atoms, 9 k-points, 6 steps) on 16 vCPUs, summing to 1.8 h.", "r²SCAN+U relaxation in a fixed cell, 5 runs (264 atoms, spin-polarised, cell with vacuum): from 26 min (4 k-points, 7 steps) to 35 min (6 k-points, 6 steps) on 32 vCPUs (Intel Xeon), summing to 2.6 h.", "r²SCAN+U single point, 27 runs (spin-polarised): from 44 s (88 atoms, 4 k-points, cell with vacuum) to 39 min (264 atoms, 6 k-points, cell with vacuum) on 16 vCPUs, summing to 5.2 h.", "r²SCAN+U single point, 3 runs (spin-polarised, cell with vacuum): from 24 min (176 atoms, 36 k-points) to 43 min (264 atoms, 16 k-points) on 32 vCPUs (Intel Xeon), summing to 1.7 h.", "r²SCAN+U single point with band energies, 2 runs (264 atoms, 6 k-points, bands at 14 k-points, spin-polarised, cell with vacuum): 30 to 51 min each on 32 vCPUs (Intel Xeon).", "r²SCAN+U single point with band energies, 6 runs (spin-polarised): from 20 s (88 atoms, 4 k-points, bands at 1 k-point) to 62 min (264 atoms, 4 k-points, bands at 14 k-points, cell with vacuum) on 16 vCPUs, summing to 3.1 h.", "HSE06 single point with band energies (88 atoms, 4 k-points, bands at 2 k-points, spin-polarised): 1.8 min on 32 vCPUs (AMD EPYC).", "HSE06 single point, out of memory, 4 runs (176 atoms, 4 k-points, spin-polarised, cell with vacuum): 67 s to 3.9 min each on 16 vCPUs, summing to 11 min.", "HSE06 single point (88 atoms, 4 k-points, spin-polarised, cell with vacuum): 22 min on 16 vCPUs (Intel Xeon).", "Together these used 363 vCPU-hours.", "These runs were for 9 cuts of its faces together."]}}